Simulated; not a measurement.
{"formula": "CaPdGa2Al4", "space_group": "P4/mmm", "property": "optical response and colour of a metal", "method": {"name": "r²SCAN", "program": "dft", "known_error": "In our tests on 21 metals, its reflectance near 633 nm missed the measured one by 4 percentage points in the median, but by 19 to 28 in copper, TiN and AuAl₂, and in an earlier test by 38 in VN."}, "notes": ["The spectrum is that of independent particles, without local fields or spin–orbit coupling. The free electrons' damping isn't calculated, but taken as 0.1 eV. The transitions between bands are smeared by 0.1 eV, and their lifetimes, which would smooth peaks and dips, are left out.", "A reflectance is a flat surface's at normal incidence, and the colour is that of its mirror reflection in daylight. They and ε are means over polarisations. The film is free-standing and has that mean ε, and the sunlight is AM1.5G. The sphere is far smaller than the wavelength, and a value for a range is a mean over photon energy. The dip is the lowest clear local minimum from 390 to 750 nm, and its place is only rough.", "The lowest plasmon is taken as the first energy at which ε₁ rises through zero with an ε₂ under 2, or under 5 if that zero is sharp. The strongest peak of energy loss can lie far higher. Over 8 eV ε₁ often grazes zero, so the plasmon can be many eV wide, and another zero could have counted. Its energy hasn't been tested against measurement."], "values": {"unscreened_plasma_energy_of_free_electrons_eV": 5.36, "least_unscreened_plasma_energy_over_polarisations_eV": 4.75, "polarisation_of_plasmon_and_onset": "across c", "lowest_plasmon_eV": 14.61, "interband_onset_eV": null, "reflectance_percent": {"450 nm": 55, "550 nm": 46, "633 nm": 48, "650 nm": 48}, "permittivity_at_633_nm": {"ε1": 2.3, "ε2": 16}, "dip_in_reflectance": {"wavelength_nm": 570, "reflectance_percent": 46}, "interband_ε2": {"0.5 eV": 45, "0.75 eV": 24, "1 eV": 19, "1.25 eV": 19, "1.5 eV": 17, "2 eV": 16, "3 eV": 22, "5 eV": 5.5}, "colour_CIELAB": {"L*": 74, "a*": 3, "b*": -8, "C*": 8}, "sunlight_absorbed_by_an_opaque_piece_percent": 42, "daylight_through_a_10_nm_film_percent": 26, "width_of_hyperbolic_range_eV": 0.0, "absorption_of_a_small_sphere_in_water_um2_per_um3": {"400 to 700 nm": 12, "700 to 1350 nm": 7.2}, "mean_interband_ε2_from_800_to_2500_nm": 23}, "structure": {"cell": {"a": 4.201, "c": 8.409}, "sites": [["Ca", "1a", 0, 0, 0], ["Pd", "1b", 0, 0, 0.5], ["Ga", "2h", 0.5, 0.5, 0.1456], ["Al", "4i", 0, 0.5, 0.3288]], "relaxed_in": "r²SCAN", "starting_structure": "a guess, made by putting other elements into another crystal's structure, and relaxing or resizing it with learned potentials"}, "ground_state": {"method": "r²SCAN", "program": "dft", "energy_above_hull_meV_per_atom": 0, "magnetic_order": "none"}, "notes_on_the_results": {"notes": ["The free electrons' plasma energy is 5.36 eV (5.6 across c and 4.7 along c). The plasmon is given for light polarised across c, where the crystal conducts best. That polarisation's ε₁ first rises through zero at 1.56 eV, but with an ε₂ of 17 that is too damped to count as a plasmon. The lowest zero that is sharp, or has little loss, is the plasmon at 14.61 eV.", "Up to 8 eV, the mean ε₂ of the transitions between bands has a local peak of 23 at 2.6 eV. For light polarised across c, the ε₂ of the transitions between bands is already over 1 at 0.3 eV, the lowest energy that is looked at, so no onset is given. A clear window, in which it stays under 1 just above the plasmon, is looked for only where the plasmon lies under 5 eV.", "At 633 nm, depending on the polarisation, it reflects 50% across c and 43% along c, a contrast of 7 points.", "Between 0.5 and 5 eV, a small sphere of it in water absorbs with its most prominent peak at 2.04 eV, where its cross-section for each volume is 12 μm² per μm³ and ε is 4.7 + 13i for the polarisation that absorbs most. By 5 eV that cross-section has risen further, to 79. The sphere's plasmon needs ε₁ near −3.5 and a small ε₂.", "From 2.75 eV to 3.12 eV, ε₁ is negative for one polarisation and positive for another, and that is the widest of several such stretches. But to count as hyperbolic it has to be larger in size than ε₂ in both, and no such range is 0.05 eV wide. Within that stretch it comes nearest at 2.93 eV, where ε is −1.0 + 21i across c and 1.0 + 22i along c."]}, "run_times": {"this_property": ["r²SCAN single point with independent-particle optics (8 atoms, 384 k-points, 54 empty bands): 12 min on 4 vCPUs (AMD EPYC)."]}}